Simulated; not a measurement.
{"material": "amorphous Ge₄₀Te₃₆Se₂₄", "nominal_atomic_percent": {"Ge": 40.0, "Se": 24.0, "Te": 36.0}, "how_its_cells_were_made": "A learned potential (a NEP) cooled 6 melts of about 100 atoms (starting temperature 1200 K) at 0.7 K/ps, under 0.3 GPa, and another, PET-MAD, annealed them. VASP, in r²SCAN+rVV10 without spin, then relaxed each glass's atoms and volume at 0 K. The melts were cooled under a load, which was chosen to bring six trial glasses near their measured densities. So fast a quench leaves more disorder than a real glass has, and the composition may really crystallise or unmix.", "cell": "Number 6 of 6. One cell's values scatter about the glass's.", "atoms_in_the_cell": {"Ge": 40, "Se": 24, "Te": 36}, "structure": {"method": "A learned potential's quench, last relaxed in r²SCAN+rVV10 by our DFT code.", "cubic_cell_side_angstrom": 14.537, "positions_angstrom": {"Ge": [[10.71, 2.55, 12.35], [14.11, 10.84, 0.56], [6.21, 11.35, 9.15], [0.19, 7.43, 5.97], [5.94, 6.57, 2.54], [6.72, 1.78, 6.5], [1.74, 2.22, 11.29], [10.07, 1.14, 5.8], [0.56, 4.13, 2.89], [2.97, 11.73, 13.45], [4.59, 8.51, 9.93], [10.2, 6.26, 11.01], [8.96, 9.23, 2.74], [4.17, 14.18, 9.94], [0.77, 13.89, 9.15], [12.86, 10.14, 5.62], [10.26, 9.84, 12.77], [4.62, 0.96, 13.19], [13.17, 3.21, 4.36], [6.77, 5.26, 8.75], [7.73, 2.15, 14.17], [10.03, 3.54, 8.53], [2.19, 11.54, 6.35], [8.49, 8.7, 9.18], [3.08, 5.53, 7.26], [11.88, 5.08, 0.32], [10.54, 13.54, 13.66], [2.53, 5.57, 9.8], [8.05, 14.38, 8.39], [3.07, 10.89, 2.2], [6.43, 10.81, 5.21], [11.59, 1.56, 1.46], [3.28, 3.39, 1.63], [14.38, 5.2, 6.99], [3.4, 4.59, 14.02], [13.85, 13.68, 6.12], [4.11, 7.98, 1.38], [5.25, 2.06, 2.32], [10.24, 12.38, 3.57], [12.46, 0.84, 4.86]], "Se": [[12.27, 4.42, 6.21], [1.61, 3.76, 6.4], [1.26, 2.12, 1.79], [9.0, 11.71, 13.6], [11.71, 3.67, 10.55], [2.4, 12.58, 10.3], [8.7, 3.1, 5.63], [4.74, 10.29, 0.58], [5.24, 13.28, 7.99], [11.05, 10.28, 2.31], [10.93, 11.51, 5.91], [9.86, 0.39, 11.78], [3.68, 6.94, 13.77], [2.8, 5.01, 3.31], [2.27, 0.67, 13.06], [9.26, 4.01, 13.49], [1.98, 8.82, 2.36], [2.31, 8.02, 9.95], [5.33, 9.52, 7.87], [5.82, 14.09, 11.65], [11.22, 3.43, 2.9], [9.56, 0.37, 0.97], [5.65, 6.41, 10.54], [8.62, 6.46, 7.95]], "Te": [[11.82, 8.57, 0.0], [14.31, 9.39, 7.67], [12.02, 10.3, 10.9], [14.33, 5.93, 1.22], [8.71, 11.86, 9.32], [8.04, 7.42, 1.12], [8.95, 8.1, 5.09], [5.38, 3.42, 12.71], [12.47, 6.64, 12.59], [13.0, 12.67, 13.29], [3.58, 2.13, 9.41], [4.11, 12.03, 4.34], [5.28, 10.51, 11.47], [7.41, 3.39, 1.98], [10.73, 0.88, 8.32], [8.19, 13.84, 5.65], [8.39, 8.19, 12.0], [5.39, 14.41, 0.87], [4.65, 1.47, 4.71], [6.19, 8.05, 4.85], [14.35, 5.64, 9.5], [14.09, 1.41, 10.17], [1.65, 12.78, 1.19], [12.86, 2.48, 13.9], [0.11, 11.78, 4.45], [11.15, 8.22, 9.22], [1.8, 14.41, 6.73], [7.57, 11.43, 2.85], [13.15, 12.59, 8.4], [7.7, 3.12, 9.88], [2.78, 7.63, 5.62], [0.93, 10.12, 12.9], [1.22, 4.45, 12.55], [13.02, 14.26, 2.56], [5.46, 4.56, 6.6], [13.0, 8.06, 4.09]]}}, "density": {"method": "The volume that VASP's r²SCAN+rVV10 gave after the learned potential's quench.", "known_error": "It was about 4% under the measured density in 32 chalcogenide glasses and films.", "g_per_cm3": 5.08}, "thermal_conductivity": {"method": "Calculated by the harmonic theory of Allen and Feldman, in r²SCAN+rVV10 without spin, by our plane-wave PAW DFT code. That relaxed the cell's atoms again at its volume, to 0.003 eV/Å, and found its force constants by perturbation theory, at 300 eV and Γ. They were interpolated to 4×4×4 wavevectors. The long-ranged forces of the Born charges are left out in this cell, where the filled and empty levels at that k-point, which may be a defect's, lie within 0.5 eV, and the levels there are smeared by 0.05 eV. A mode's diffusivity sums its couplings to the others by the heat flux, and we gave that sum's delta function a Gaussian's standard deviation of 0.34 meV, which is four spacings of the lower half of the modes. The modes have Bose–Einstein statistics, and the structure is frozen at every temperature. Anharmonicity, the long free paths of sound waves, any electrons' heat and a film's interfaces are left out.", "known_error": "It usually reads low, and it failed its check on changes. For about 35 chalcogenide glasses and films at room temperature, it gave a median of about 0.75 of the measured value, and 0.6 to 1.15 for eight in ten. Most bulk selenides read about 0.7, as did Ge₂Sb₂Te₅, the best-measured film, while one laboratory's films and two Te-rich glasses mostly read high. It followed the changes among bulk Ge–Ga–Se glasses, but among like tellurides it did worse than assuming none. Other temperatures are unchecked, and many such glasses soften or crystallise below 600 K.", "at_300_k_w_per_m_k": 0.144, "along_x_y_and_z_at_300_k_w_per_m_k": [0.144, 0.148, 0.14], "by_temperature_w_per_m_k": {"100 K": 0.133, "150 K": 0.14, "200 K": 0.142, "250 K": 0.143, "300 K": 0.144, "400 K": 0.145, "500 K": 0.145, "600 K": 0.145}}, "run_times": ["r²SCAN+rVV10 relaxation, perturbation theory and Allen–Feldman sums in our DFT code (100 atoms): 892 s on 16 vCPUs (AMD EPYC)."]}